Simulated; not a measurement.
{"formula": "PbSn3Cl8", "space_group": "Pm-3m", "property": "band gap", "method": {"name": "HSE06, without phonons or spin–orbit coupling, but for the values that name the coupling", "program": "dft", "known_error": "In our tests on ten halides of Tl or Pb, HSE06 without spin–orbit coupling missed the measured gap by 0.3 eV on average, either way."}, "notes": ["The change that spin–orbit coupling makes to the gap is from HSE06 made self-consistent with it.", "In our tests on five halides of Tl or Pb, HSE06's gap with the coupling was 0.4 to 1.0 eV narrower than the measured one."], "caution": "The crystal's structure or ground state is in some doubt; see the notes after the results.", "structure": {"cell": {"a": 6.893}, "sites": [["Pb", "1a", 0, 0, 0], ["Sn", "3c", 0, 0.5, 0.5], ["Cl", "8g", 0.2515, 0.2515, 0.2515]], "relaxed_in": "r²SCAN+rVV10", "starting_structure": "a calculated one from the Alexandria database"}, "values": {"band_gap_eV": 3.52, "gap_type": "indirect", "valence_top_at": "R", "conduction_bottom_at": "X", "least_direct_gap_eV": 3.99, "least_direct_gap_at": "X", "band_gap_with_spin_orbit_eV": 3.25, "least_direct_gap_with_spin_orbit_eV": 3.84}, "ground_state": {"method": "r²SCAN+rVV10", "program": "dft", "energy_above_hull_meV_per_atom": 63, "band_gap_eV": 2.91, "band_gap_with_spin_orbit_eV": 2.66, "magnetic_order": "none"}, "notes_on_the_results": {"notes": ["The remaining notes are on the crystal's structure and ground state.", "The crystal's relaxation began in space group R-3m with 12 atoms in the primitive cell, and ended within 0.03 Å of the higher symmetry of space group Pm-3m.", "The crystal's strongest bonds, judged by their lengths, formed layers before its relaxation, and now form a three-dimensional network."]}, "run_times": {"this_property": ["HSE06 single point (12 atoms, 32 k-points): 11 s on 16 vCPUs (Intel Xeon).", "HSE06 single point with band energies (12 atoms, 3×3×3 k-mesh, bands at 2 k-points): 19 s on 16 vCPUs (Intel Xeon).", "HSE06+SOC single point with band energies (12 atoms, 3×3×3 k-mesh, bands at 2 k-points): 77 s on 32 vCPUs (Intel Xeon).", "Together these used 49 vCPU-minutes."]}}